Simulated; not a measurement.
{"formula": "SrCaMnS3", "space_group": "Pnma", "property": "band gap", "method": {"name": "HSE06, without phonons or spin–orbit coupling", "program": "dft", "known_error": "In our tests on eight chalcogenides of divalent manganese, HSE06 missed the measured gap by 0.3 eV on average, and was about 1 eV too narrow in the one oxide."}, "notes": ["Whether the gap is direct is judged in the zone of the magnetic cell, which is twice as large as the crystal's primitive cell and folds its bands.", "Excitations within a partly filled d shell can absorb light far below this gap.", "The remaining notes are on the crystal's structure and ground state.", "r²SCAN can choose the wrong magnetic order, or give one to a crystal that really has none."], "values": {"band_gap_eV": 2.92, "gap_type": "direct", "least_direct_gap_eV": 2.92}, "structure": {"cell": {"a": 8.343, "b": 3.991, "c": 16.493}, "sites": [["Sr", "4c", 0.2309, 0.25, 0.0409], ["Ca", "4c", 0.0807, 0.25, 0.7801], ["Mn", "4c", 0.1196, 0.25, 0.3663], ["S", "4c", 0.0205, 0.25, 0.6002], ["S", "4c", 0.1799, 0.25, 0.2264], ["S", "4c", 0.3796, 0.25, 0.4211]], "relaxed_in": "r²SCAN", "starting_structure": "a calculated one from the Open Quantum Materials Database"}, "ground_state": {"method": "r²SCAN", "program": "dft", "energy_above_hull_meV_per_atom": 63, "band_gap_eV": 2.04, "magnetic_order": "antiferromagnetic"}, "run_times": {"this_property": ["HSE06 single point with band energies (48 atoms, 6 k-points, bands at 7 k-points, spin-polarised): 2.4 min on 32 vCPUs (Intel Xeon)."]}}